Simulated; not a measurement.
{"step": "Ru(CH2CHCHCH2)(PhEt)* + O* → Ru(PhEt)* + CH2CHCHCH2O*", "covered_by": "O*, 8 in the cell, or 5.0 a nm²", "abbreviations": {"PhEt": "ethylbenzene, C8H10"}, "face": "Ru(0001)", "about": "Part of a network of reactions for the thermal atomic layer deposition of Ru on itself. The slab was cut from the crystal at rev-vdW-DF2's lattice (a = 2.711, c = 4.276 Å), and is 6.4 Å thick, with its lowest 50% of atoms held. In rev-vdW-DF2's tests of this slab with Cl, CO and an adatom, a finer k-mesh than the energies' moved an energy of adsorption by up to 0.01 eV (0.5%), a wider cell (where the site was the same) by 0.01 eV (0.6%), and more held layers by 0.07 eV (3.3%), where the percentages are of those energies' mean size.", "method": "Plane-wave PAW DFT in our DFT code. rev-vdW-DF2 made the structures and vibrations, from starts that learned potentials proposed, and r²SCAN+rVV10, optB88-vdW and RPBE are single points on those structures. optB88-vdW is close kin to rev-vdW-DF2, so their agreement shows little. RPBE has no dispersion, so it binds large fragments too weakly, to the slab and to each other. A star marks what is adsorbed. Energies are electronic, with no zero-point energy unless they say so. PET-MAD ran with D3 dispersion. The slab is Ru100, with its lowest 50 atoms held, in a cell of 1.59 nm² by 25 Å, with a dipole correction. Its k-mesh is 2×2 shifted for structures and 3×3 shifted for energies, which are extrapolated from a Gaussian smearing of 0.2 eV. Each energy had a search for lower electronic states. rev-vdW-DF2's also tested for a magnet, and the other methods have spin only where it found one. In a bond or a structure the slab's atoms are marked (s) and the layer's (l), and z is from the slab's highest atom under the layer alone. Atoms count as bonded within 1.22 times the sum of their covalent radii plus 0.1 Å, and hollows of different stacking aren't told apart. Wavenumbers are with the slab held still, so by the reduced mass the stretch of a bond to one of its atoms is too low, by up to about half where that atom is much the lighter. The layer is held still too, so the stretch of a heavy atom's bond to one of its light atoms can be several times too low. The layer's copies are spectators, and whatever the equation names is added to them. Every structure has that same count, which stay whole on the slab but are arranged anew, and its energy is taken against the layer alone, as its own search arranged it, which needn't be the lowest way. What is added can squeeze the spectators into the rest of a small cell, which can cost more than on a wide face at this coverage. Only a metal atom that is added, bare or in a complex, may bond to spectators, and not if one of its ligands is their like. Any other bond to one counts as another species, and so as another step. Whether such a layer would form, or last at a process's temperature, isn't tested here. Each reactant and product is at its lowest found, in a cell of its own with the whole layer. But Ru(CH2CHCHCH2)(PhEt)* was sought by landing the free molecule, so a lower form may lie behind a barrier. A path may pass through such a form, and the values still count from the given one.", "the_layer_alone_in_rev-vdW-DF2": {"copies_by_their_bonds": {"O to 3 Ru": 8}}, "search": "The learned potential PET-MAD began 64 scans, and refined the lowest. Another search began from a low pose of Ru(CH2CHCHCH2)(PhEt)* that DFT had relaxed. DFT tried only the lowest few paths, and a lower one may exist. Moves between sites, of the spectators too, are taken to be faster than the step.", "known_errors": ["Against 15 barriers of small molecules on Ru, Rh, Ir and NiAl, derived from measurements (three are those of functionals that match molecular beams, one of them RPBE), the mean absolute error was 0.41 eV (46% of the mean size) in rev-vdW-DF2, 0.50 (55%) in r²SCAN+rVV10, 0.35 (39%) in optB88-vdW and 0.16 (18%) in RPBE. On average rev-vdW-DF2 put the 7 from the gas 0.56 eV (77%) too low, the 5 splittings on the surface 0.29 eV (31%) too low and the 3 recombinations 0.28 eV (22%) too high. In rev-vdW-DF2, 29 differences between them of over 0.2 eV (0.87 on average) were 58% off, and 86% had the right sign. So rev-vdW-DF2 missed our pass mark (0.2 eV and 25%, with differences under 50% off and 85% right in sign). RPBE met it. Trends between faces are barely tested. No measured case had a halogen, a precursor or a large ligand, or was on Mo or a silicide.", "In all 26 whole reactions that were checked against tabulated enthalpies (of metal halides, carbonyls and RuO₄), all four methods put the way from the gaseous precursor to the film too far uphill, by a mean 1.6 to 1.9 eV a molecule (47% to 57% of the mean size). Their spread doesn't show this error, and how it's shared among the steps is unknown.", "That check is of clean faces. Among spectators only two values were checked, water's binding among O on Ru and CO's barrier to burning among O on Rh (with 0.44 of a layer, against the measured 0.5), and the mean absolute error was 0.18 eV (20% of the mean size) in rev-vdW-DF2, 0.33 (37%) in r²SCAN+rVV10, 0.18 (21%) in optB88-vdW and 0.27 (30%) in RPBE. These are too few for a pass.", "A lower arrangement may exist. A fragment that is no step's reactant has seldom had such a start.", "Of 161 random states and tops on covered faces, a search twice as long from another seed found one lower by over 0.1 eV for 29 (18%), by 1.12 eV at most, and only a higher one for 25. It found one for 1 of the 2 that had none.", "In 14 random cases with no spin in the narrower cells, VASP's r²SCAN+rVV10 gave the saddles' heights over their two ends within 0.008 eV of this program's on average (1.0% of their mean size), and 0.04 eV at worst."], "outcome": "On the lowest proposed path DFT couldn't converge this step's saddle, so the barrier is only an estimate, which may be too high or too low. The top is no stationary point: DFT relaxed it with its reacting coordinates held where PET-MAD's path was highest, and with springs on any other bond within the adsorbate that was about to part. Its distances from the slab were held too, as a first relaxation slid away from that point or was otherwise unsound. ", "in_rev-vdW-DF2": {"apart": {"Ru(CH2CHCHCH2)(PhEt)*": "Ru to 4 Ru; C to 2 Ru (×2); C to 1 Ru (×2); H to 1 Ru", "O*": "O to 3 Ru"}, "at_the_top": {"bonds_to_the_slab_Å": {"Ru1–Ru(s)": [2.38, 2.45, 2.75], "C2–Ru(s)": [2.09], "C5–Ru(s)": [2.42], "C7–Ru(s)": [2.16], "C9–Ru(s)": [2.2], "O30–Ru(s)": [1.96, 2.06, 2.1]}, "own_bonds_Å": {"C2–C5": 1.46, "C5–C7": 1.44, "C7–C9": 1.47, "C12–C16": 1.52, "Ru1–C19": 2.44, "C16–C19": 1.51, "Ru1–C20": 2.38, "C19–C20": 1.43, "Ru1–C22": 2.33, "C20–C22": 1.41, "Ru1–C24": 2.25, "C22–C24": 1.42, "Ru1–C26": 2.25, "C24–C26": 1.43, "Ru1–C28": 2.36, "C19–C28": 1.42, "C26–C28": 1.41}, "bader_charge_e": -0.69, "bader_charges_e": {"Ru1": 0.24, "C2": -0.03, "C5": -0.15, "C7": -0.12, "C9": -0.15, "C12": 0.02, "C16": 0.05, "C19": -0.04, "C20": -0.09, "C22": -0.07, "C24": -0.08, "C26": -0.08, "C28": -0.07, "O30": -0.77}, "work_function_eV": {"the_layer_alone": 5.69, "with_it": 4.42}, "wavenumbers_cm-1": "186i 36 47 64 67 75 96 109 131 156 171 213 234 243 252 258 281 287 301 342 383 398 401 437 468 498 522 534 583 590 611 690 734 736 757 795 855 861 874 887 908 928 947 964 981 993 994 1015 1019 1051 1069 1091 1093 1117 1134 1144 1162 1170 1231 1245 1272 1322 1354 1365 1382 1395 1403 1406 1427 1440 1443 1452 1477 1513 2736 2836 2871 2907 2922 2945 2979 3014 3016 3039 3055 3081 3093 3097 3109 3114", "to_the_nearest_spectators_Å": ["H29–O(l) 2.56", "C9–O(l) 2.70", "H10–O(l) 2.88"]}}, "notes": ["Some of the clean face's values are from a cell of another width.", "The clean face's top is no saddle.", "The two faces' tops are bound in unlike ways, so their difference includes a change of path."], "doubts": ["Some of these results are doubtful; see the notes after them."], "notes_on_the_results": {"doubts": ["Ru(CH2CHCHCH2)(PhEt)* has a pose 0.24 eV lower in rev-vdW-DF2 that counts as broken, though its Ru–C distance is only 2.70 Å, so its energy depends on where a bond is taken to end.", "In rev-vdW-DF2 1 of 7 starts of Ru(CH2CHCHCH2)(PhEt)* didn't stay as they were. The lowest of those became Ru(CH2CHCHCH2)* + PhEt*, 0.24 eV below the given state, which may be short-lived.", "Ru(CH2CHCHCH2)(PhEt)* on the clean face is 0.16 eV higher in rev-vdW-DF2 in the lowest pose found with no bond past the usual limit.", "Another path has a saddle in rev-vdW-DF2, at +0.77 eV from this top."]}, "run_times": ["a search for a fragment's layers with the learned potential PET-MAD (137 atoms): 3,325 s on 16 vCPUs (AMD EPYC).", "anneals by molecular dynamics, and relaxations with a learned potential, and not DFT (108 atoms): 91 s on one shared H100.", "relaxations with a learned potential, and not DFT (108 atoms): 1 s on one shared H100.", "rev-vdW-DF2 relaxation of a slab in our DFT code, 4 runs (108 atoms): 76 to 169 s each on 16 vCPUs (AMD EPYC).", "rev-vdW-DF2 single point on a slab in our DFT code, with a search for lower electronic states, 4 runs (108 to 138 atoms): 48 to 3,280 s each on 16 vCPUs (AMD EPYC, Intel Xeon).", "a search for a fragment's poses with the learned potential PET-MAD (129 atoms): 1,349 s on 16 vCPUs (AMD EPYC).", "a search for a step's saddles with the learned potential PET-MAD, 3 runs (130 to 138 atoms): 6,979 to 8,178 s each on 16 vCPUs (AMD EPYC, Intel Xeon).", "a search for a fragment's poses among spectators with the learned potential PET-MAD (137 atoms): 1,127 s on 16 vCPUs (AMD EPYC).", "rev-vdW-DF2 search for a saddle and its ends in our DFT code, with the learned potential PET-MAD choosing the steps, 3 runs (138 atoms): 4,922 to 37,941 s each on 16 vCPUs (AMD EPYC, Intel Xeon).", "r²SCAN+rVV10 single point on a slab in our DFT code, with a search for lower electronic states, 2 runs (108 to 138 atoms): 403 to 623 s each on 16 vCPUs (AMD EPYC, Intel Xeon).", "optB88-vdW single point on a slab in our DFT code, with a search for lower electronic states, 2 runs (108 to 138 atoms): 111 to 439 s each on 16 vCPUs (AMD EPYC, Intel Xeon).", "RPBE single point on a slab in our DFT code, with a search for lower electronic states, 2 runs (108 to 138 atoms): 74 to 377 s each on 16 vCPUs (AMD EPYC, Intel Xeon).", "rev-vdW-DF2 relaxation of a held top in our DFT code, with the learned potential PET-MAD choosing the steps, 2 runs (138 atoms): 260 to 280 s each on 16 vCPUs (AMD EPYC, Intel Xeon).", "rev-vdW-DF2 force constants of an adsorbate by finite differences in our DFT code, 5 runs (138 atoms): 1,283 to 4,741 s each on 16 vCPUs (AMD EPYC, Intel Xeon)."]}